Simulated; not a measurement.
{"formula": "Ba2As2O5", "space_group": "P2_1/c", "property": "spin–orbit splittings at the band edges", "method": {"name": "r²SCAN with spin–orbit coupling", "program": "dft", "known_error": "In our tests on 11 semiconductors with no atom heavier than tellurium, r²SCAN's split-off energies were typically 5% under the measured ones (in Carrier and Wei, arXiv:cond-mat/0403409), while its gaps are usually too narrow, and its spin splittings have had only one test against measurement (Sakano et al., arXiv:1205.3005)."}, "notes": ["The bands, and so the gap, were made self-consistent with spin–orbit coupling, with no atom moved.", "The crystal has an inversion, which with time reversal keeps every level twofold, so no band's spins are split.", "Coordinates of k are in the reciprocal axes of the conventional cell.", "The remaining notes are on the crystal's structure and ground state.", "The gap in r²SCAN is typically 20 to 30% too narrow, by our tests."], "structure": {"cell": {"a": 6.857, "b": 7.375, "c": 6.328, "beta": 90.42}, "sites": [["Ba", "4e", 0.3407, 0.0614, 0.2611], ["As", "4e", 0.1525, 0.6016, 0.2837], ["O", "2a", 0, 0, 0], ["O", "4e", 0.2865, 0.0856, 0.697], ["O", "4e", 0.3365, 0.7019, 0.4375]], "relaxed_in": "r²SCAN", "starting_structure": "a guess, made by putting other elements into another crystal's structure, and relaxing or resizing it with learned potentials"}, "values": {"r²SCAN_gap_without_the_coupling_eV": 3.38, "r²SCAN_gap_with_the_coupling_eV": 3.38, "valence_top_at": "zone-boundary point k = (0.5, 0, 0)", "conduction_bottom_at": "zone-boundary point k = (0.5, 0, 0)", "valence_spin_splitting_meV": 0, "valence_spin_splitting_coefficient_α_eV_Å": 0, "conduction_spin_splitting_meV": 0, "conduction_spin_splitting_coefficient_α_eV_Å": 0}, "ground_state": {"method": "r²SCAN", "program": "dft", "energy_above_hull_meV_per_atom": 93, "magnetic_order": "none"}, "notes_on_the_results": {"notes": ["Without the coupling, neither edge is a threefold level that lies clear of the other bands, so no split-off energy is given."]}, "run_times": {"this_property": ["r²SCAN+SOC single point with band energies (18 atoms, 36 k-points, with a search for the band edges over many further k-points): 19 s on 16 vCPUs (AMD EPYC)."]}}